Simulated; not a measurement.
{"formula": "Cd4Se3S", "space_group": "Pmn2_1", "property": "point defect", "of": {"defect": "F on S's site"}, "method": {"name": "HSE06 supercell at one k-point, with the atoms held where r²SCAN+rVV10 left them after a search in PBEsol, and corrected for its size", "program": "VASP 6.6.1, with our DFT code for the band gap and the permittivities, and pydefect 0.10.1 for the correction", "known_error": "Twenty donors' levels were 0.13 eV from measured ones on average, but the eight deeper than 0.1 eV were 0.3 off and the worst 1.2."}, "notes": ["Charges from +1 to −1 were calculated, in a supercell of 48 atoms whose images lie 10.2 Å apart. There, at one mean-value k-point, away from Γ, VASP relaxed nine defect structures with PBEsol, and then, with r²SCAN+rVV10, the best at each charge that the defect held. A relaxation stops, often at its first step in the second functional, once it is predicted to gain under 4 meV more in the first or 8 meV in the second, and that gain is counted. One that runs out of steps may have up to 50 meV left. The size correction (after Kumagai and Oba) uses a static permittivity of 9.2 to 9.8 by axis.", "Only the nearest neighbours are listed, so longer bonds may be left out.", "A shallow level's depth isn't the hybrid's own, since the model takes its mass and permittivity from the study in r²SCAN.", "The remaining notes are on the crystal's structure and ground state.", "The gap in r²SCAN+rVV10 is typically 20 to 30% too narrow, by our tests."], "values": {"host_band_gap_eV": 1.72, "stable_charges": [1, 0], "transition_levels": [{"charges": "+1/0", "above_valence_band_eV": 1.7, "below_conduction_band_eV": 0.02, "kind": "shallow donor"}]}, "structure": {"cell": {"a": 8.544, "b": 7.399, "c": 6.966}, "sites": [["Cd", "2a", 0, 0.1551, 0], ["Cd", "2a", 0, 0.83, 0.4846], ["Cd", "4b", 0.2437, 0.6707, 0.0009], ["Se", "2a", 0, 0.1633, 0.6203], ["Se", "4b", 0.2491, 0.3324, 0.1211], ["S", "2a", 0, 0.8316, 0.1202]], "relaxed_in": "r²SCAN+rVV10", "starting_structure": "a calculated one from the Alexandria database"}, "ground_state": {"method": "r²SCAN+rVV10", "program": "our DFT code", "energy_above_hull_meV_per_atom": 2, "magnetic_order": "none"}, "notes_on_the_results": {"notes": ["VASP then ran HSE06 on three of the defect's structures and on the perfect cell, with the atoms held. Those are the states that were stable in r²SCAN or might become so, and the hybrid hasn't tested any other charge. The valence-band top is the perfect cell's highest level, moved by r²SCAN's step from its k-point to the true top, and the gap of 1.7 eV is HSE06's by our DFT code.", "As the Fermi level rises through the gap, the defect's charge goes from +1 to 0. (+1/0) is shallow: no deeper state of its electron was found, and a hydrogen-like model with a calculated band mass of 0.12 free-electron masses binds it by roughly 0.019 eV. No negative state was found to be stable in the gap (though the crossing (+1/−1) lies only 0.19 eV inside the conduction band).", "Counting from the valence-band top, the study from r²SCAN+rVV10's energies, in the same gap, has (+1/−1) at 1.66 eV.", "At a charge of +1, it has 3 Cd at 2.34 to 2.40 Å, where S had 4 Cd at 2.54 Å (of which 1 Cd is now 3.49 Å away), and lies 0.5 Å off the site."]}, "run_times": {"this_property": ["Our DFT code, r²SCAN single point, 2 runs (16 atoms): 14 s (24 k-points) and 53 s (96 k-points) on 4 vCPUs (AMD EPYC).", "Our DFT code, r²SCAN single point with band energies (16 atoms, 24 k-points, bands at 54 k-points): 22 s on 16 vCPUs (AMD EPYC).", "Our DFT code, r²SCAN single point with band energies, 2 runs (16 atoms, bands at 4 k-points): 22 s (24 k-points) and 43 s (54 k-points) on 4 vCPUs (AMD EPYC).", "Our DFT code, HSE06 single point (16 atoms, 36 k-points): 3.8 min on 16 vCPUs (AMD EPYC).", "Our DFT code, r²SCAN DFPT Γ-point phonons, permittivity and Born charges with their ground state (16 atoms, 54 k-points, 250-point k-mesh for the density and further k-points of its own for the field's response): 6.5 min on 16 vCPUs (AMD EPYC).", "pydefect, finite-size charge corrections, 10 runs: 2 to 3 s each on 4 vCPUs (AMD EPYC), summing to 24 s.", "Its runs, timed or not, include those on the perfect crystal, and the semilocal search for the defect's structures."]}}